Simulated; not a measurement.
{"formula": "InIrF6", "space_group": "C2/m", "property": "band gap", "method": {"name": "HSE06, without phonons or spin–orbit coupling, but for the values that name the coupling", "program": "dft", "known_error": "We have no test on such crystals, and in our tests on nine compounds of Pd, Pt or Ir without moments, none an oxide, fluoride or chloride, HSE06 missed the measured gap by 0.3 eV on average, either way."}, "notes": ["If this gap lies between the filled and the empty d levels of Ir, excitations within that shell can absorb light far below it.", "The change that spin–orbit coupling makes to the gap is from HSE06 made self-consistent with it."], "values": {"band_gap_eV": 3.56, "gap_type": "direct", "valence_top_at": "Γ", "conduction_bottom_at": "Γ", "least_direct_gap_eV": 3.56, "band_gap_with_spin_orbit_eV": 3.24, "gap_type_with_spin_orbit": "indirect, but nearly direct", "least_direct_gap_with_spin_orbit_eV": 3.26}, "structure": {"cell": {"a": 5.175, "b": 8.023, "c": 5.163, "beta": 102.35}, "sites": [["In", "2a", 0, 0, 0], ["Ir", "2d", 0, 0.5, 0.5], ["F", "4i", 0.2193, 0, 0.7115], ["F", "8j", 0.2213, 0.3426, 0.7598]], "relaxed_in": "r²SCAN+rVV10", "starting_structure": "a calculated one from the Alexandria database"}, "ground_state": {"method": "r²SCAN+rVV10", "program": "dft", "energy_above_hull_meV_per_atom": 77, "band_gap_eV": 2.1, "band_gap_with_spin_orbit_eV": 1.84, "magnetic_order": "none"}, "run_times": {"this_property": ["HSE06 single point with band energies, 2 runs (8 atoms): 7 s (36 k-points, bands at 1 k-point) and 10 s (100 k-points, bands at 5 k-points) on 16 vCPUs (AMD EPYC).", "HSE06+SOC single point with band energies (8 atoms, 36 k-points, bands at 1 k-point): 31 s on 16 vCPUs (AMD EPYC).", "Together these used 13 vCPU-minutes."]}}